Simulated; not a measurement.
{"material": "amorphous Si₀.₈Ta₀.₂O₂.₁ on InAs", "family": "amorphous insulators on silicon, germanium and other cubic channels", "design": {"channel": "InAs", "host": "Si", "guest": "Ta", "share": 0.2, "nitrogen": 0}, "what": "one periodic stack of amorphous Si₀.₈Ta₀.₂O₂.₁ and InAs(001), with two interfaces", "formula": "In48Ta10As40O117Si40", "method": "A stack is periodic, with two abrupt interfaces on InAs(001), and has no native oxide, interlayer, hydrogen or fixed charge. Both of the channel's faces end in In. The insulator has just enough extra anions to take the electrons of the faces' cut bonds. The insulator was melted and quenched between the faces by the learned potential PET-MAD, with every mass set to 25 u, under restraints that keep the channel whole, its back bonds free of anions, the anions apart and the film unpolarised. Then r²SCAN relaxed it for up to about eight steps at one k-point, with the channel's inner planes held, and lined up the two sides by the potentials at their atoms. The insulator's edges are medians over 6 cells of the glass alone, which PET-MAD quenched and r²SCAN relaxed. They are from PBE0 with 1/ε∞ of exact exchange, in one snapshot of PET-MAD's zero-point and 300 K vibrations. The channel's edges are HSE06's at r²SCAN's lattice, with the valence edge raised as spin–orbit coupling raises r²SCAN's. The code is our DFT code, but for the channel's lattice and spin–orbit shift and the glass's ε∞, which are VASP's.", "check_against_measurements": {"summary": "This method failed its check, against internal photoemission from one group on 12 channels and photoemission from seven groups on silicon. Between channels, a change in the insulator's conduction edge over the channel's valence edge was 0.68 eV off (root mean square), where 0.5 was allowed and predicting no change gives 0.70. A change of insulator was 0.69 eV off for electrons, against 0.64, and 0.87 for holes, against 0.92. Without silica, both were about twice as far off as predicting no change. Against internal photoemission, the conduction edges of insulators other than silica lay 0.5 eV too low on silicon, on average, and 0.5 eV too high on germanium. Barriers for holes were 0.7 eV too high on average, and Al₂O₃'s and HfO₂'s on silicon 0.9 to 2.3 eV too high. Nine of the alloy channels weren't compared, SiGe among them. The channel's gap, which the barrier for electrons subtracts, is unchecked, as are the density, the permittivity and the bonds.", "properties": {}}, "caveats": ["The potential feels no long-range field, and it sets where the ions near the interface end up, and so the interface's dipole. Melting eight pairs again in r²SCAN moved their mean barriers by up to 0.7 eV, and the standard errors leave that out.", "A stack has a gap if r²SCAN gives it over 0.3 eV at its one k-point. The others are averaged in, and the mean is unsound if they are the majority.", "By our own rule, a cell is partly crystallised if its cations' strongest Bragg peak is over half a perfect crystal's. Glassy ones have 0.15 to 0.4 of it, and some lie between.", "The hybrid's gaps of these glasses can miss those of real films by about 2 eV either way. Silica's is 9.9 eV against a measured 8.9 (Afanas'ev and Stesmans, 2000)."], "this_stack": {"electron_barrier_ev": 4.778, "hole_barrier_ev": 3.231, "r2scan_gap_at_one_k_point_ev": 1.163}, "mean_of_all_stacks": {"electron_barrier_ev": 4.225, "hole_barrier_ev": 3.783, "percent_with_a_gap": 100.0}, "partly_crystallised": false, "strongest_bragg_peak_of_the_cations": 0.199, "mean_atom_of_the_channel_faces": {"bonds_to_insulator_anions": 2.375, "bonds_to_insulator_cations": 0.25, "bonds_along_the_face": 0.0, "share_with_under_four_bonds": 0.0}, "largest_force_left_ev_angstrom": 0.067, "quench_ps": 13.8, "structure_from_learned_potential": {"lattice_angstrom": [[12.219, 0.0, 0.0], [0.0, 12.219, 0.0], [0.0, 0.0, 33.139]], "sites_fractional": [["In", 0.0061, 0.9663, 0.4729], ["In", 0.2882, 0.2811, 0.454], ["In", 0.991, 0.497, 0.4517], ["In", 0.2457, 0.6861, 0.4629], ["In", 0.4837, 0.0232, 0.4729], ["In", 0.8006, 0.2939, 0.4581], ["In", 0.5064, 0.4948, 0.4352], ["In", 0.7183, 0.73, 0.4668], ["As", 0.1328, 0.3829, 0.4112], ["As", 0.378, 0.1254, 0.4132], ["As", 0.1396, 0.8634, 0.4212], ["As", 0.3797, 0.6368, 0.4048], ["As", 0.6443, 0.3605, 0.4059], ["As", 0.911, 0.1375, 0.4181], ["As", 0.6185, 0.8889, 0.4235], ["As", 0.8608, 0.6353, 0.4147], ["In", 0.0082, 0.2577, 0.366], ["In", 0.2459, 0.9956, 0.3703], ["In", 0.0044, 0.7565, 0.371], ["In", 0.2508, 0.5044, 0.3645], ["In", 0.4996, 0.2437, 0.3655], ["In", 0.7612, 0.014, 0.3748], ["In", 0.5156, 0.7724, 0.3675], ["In", 0.7545, 0.5061, 0.3655], ["As", 0.125, 0.125, 0.3226], ["As", 0.375, 0.375, 0.3226], ["As", 0.125, 0.625, 0.3226], ["As", 0.375, 0.875, 0.3226], ["As", 0.625, 0.125, 0.3226], ["As", 0.875, 0.375, 0.3226], ["As", 0.625, 0.625, 0.3226], ["As", 0.875, 0.875, 0.3226], ["In", 0.0, 0.0, 0.2765], ["In", 0.25, 0.25, 0.2765], ["In", 0.0, 0.5, 0.2765], ["In", 0.25, 0.75, 0.2765], ["In", 0.5, 0.0, 0.2765], ["In", 0.75, 0.25, 0.2765], ["In", 0.5, 0.5, 0.2765], ["In", 0.75, 0.75, 0.2765], ["As", 0.125, 0.375, 0.2304], ["As", 0.375, 0.125, 0.2304], ["As", 0.125, 0.875, 0.2304], ["As", 0.375, 0.625, 0.2304], ["As", 0.625, 0.375, 0.2304], ["As", 0.875, 0.125, 0.2304], ["As", 0.625, 0.875, 0.2304], ["As", 0.875, 0.625, 0.2304], ["In", 0.0, 0.25, 0.1844], ["In", 0.25, 0.0, 0.1844], ["In", 0.0, 0.75, 0.1844], ["In", 0.25, 0.5, 0.1844], ["In", 0.5, 0.25, 0.1844], ["In", 0.75, 0.0, 0.1844], ["In", 0.5, 0.75, 0.1844], ["In", 0.75, 0.5, 0.1844], ["As", 0.125, 0.125, 0.1383], ["As", 0.375, 0.375, 0.1383], ["As", 0.125, 0.625, 0.1383], ["As", 0.375, 0.875, 0.1383], ["As", 0.625, 0.125, 0.1383], ["As", 0.875, 0.375, 0.1383], ["As", 0.625, 0.625, 0.1383], ["As", 0.875, 0.875, 0.1383], ["In", 0.0041, 0.9982, 0.0927], ["In", 0.2584, 0.2396, 0.0937], ["In", 0.996, 0.5044, 0.0946], ["In", 0.2561, 0.7439, 0.0927], ["In", 0.4972, 0.0023, 0.0928], ["In", 0.75, 0.2514, 0.0928], ["In", 0.5041, 0.4996, 0.0914], ["In", 0.7501, 0.7498, 0.0931], ["As", 0.1274, 0.375, 0.0549], ["As", 0.3795, 0.1235, 0.0439], ["As", 0.1221, 0.864, 0.0478], ["As", 0.3973, 0.6439, 0.0446], ["As", 0.6132, 0.3567, 0.0459], ["As", 0.8918, 0.1367, 0.047], ["As", 0.6264, 0.8773, 0.0489], ["As", 0.8704, 0.6206, 0.047], ["In", 0.0165, 0.2659, 0.0017], ["In", 0.2707, 0.965, 0.0067], ["In", 0.988, 0.7517, 0.0015], ["In", 0.2753, 0.4878, 0.0198], ["In", 0.4945, 0.2403, 0.9859], ["In", 0.7476, 0.0199, 0.011], ["In", 0.5416, 0.7592, 0.9893], ["In", 0.7515, 0.4776, 0.0076], ["Ta", 0.2681, 0.9923, 0.5515], ["O", 0.9556, 0.5866, 0.8089], ["Si", 0.3732, 0.4844, 0.5179], ["Si", 0.3252, 0.071, 0.7359], ["O", 0.8778, 0.3574, 0.8962], ["Si", 0.8863, 0.4334, 0.9363], ["O", 0.5344, 0.1494, 0.8355], ["O", 0.9051, 0.0918, 0.781], ["O", 0.177, 0.8839, 0.571], ["O", 0.0844, 0.3147, 0.8905], ["O", 0.8081, 0.6119, 0.6333], ["Si", 0.2086, 0.7016, 0.8655], ["Si", 0.6243, 0.4897, 0.5154], ["Ta", 0.5804, 0.4938, 0.9297], ["O", 0.6706, 0.1636, 0.8981], ["O", 0.7863, 0.4568, 0.8164], ["O", 0.9744, 0.8499, 0.607], ["O", 0.0887, 0.8545, 0.7745], ["O", 0.5658, 0.6047, 0.7322], ["O", 0.4069, 0.1058, 0.7724], ["O", 0.2113, 0.0276, 0.7546], ["O", 0.0859, 0.6271, 0.4762], ["Si", 0.7451, 0.714, 0.6539], ["O", 0.9598, 0.1017, 0.6017], ["Si", 0.9166, 0.9032, 0.8734], ["O", 0.5735, 0.8721, 0.7276], ["Si", 0.9723, 0.3074, 0.8658], ["O", 0.3153, 0.4053, 0.551], ["O", 0.5822, 0.8928, 0.5793], ["O", 0.3847, 0.9781, 0.5884], ["O", 0.3409, 0.9495, 0.8792], ["Si", 0.8688, 0.4597, 0.7094], ["O", 0.5906, 0.0384, 0.6926], ["O", 0.489, 0.5644, 0.6055], ["O", 0.9092, 0.6176, 0.5196], ["O", 0.1005, 0.67, 0.9674], ["O", 0.2836, 0.3192, 0.9118], ["O", 0.2928, 0.8649, 0.7976], ["O", 0.3146, 0.5998, 0.5102], ["O", 0.1656, 0.5999, 0.8931], ["O", 0.5574, 0.9858, 0.9147], ["O", 0.6192, 0.6805, 0.6595], ["Ta", 0.0167, 0.7318, 0.7995], ["O", 0.2333, 0.3058, 0.6204], ["O", 0.7031, 0.1704, 0.4884], ["Ta", 0.4043, 0.9871, 0.9288], ["Si", 0.7009, 0.2771, 0.5995], ["Si", 0.5351, 0.4481, 0.6226], ["O", 0.7569, 0.995, 0.9436], ["Si", 0.9177, 0.1849, 0.569], ["O", 0.9434, 0.481, 0.6686], ["O", 0.3474, 0.9612, 0.5049], ["O", 0.7591, 0.8144, 0.6235], ["Si", 0.8637, 0.1103, 0.8265], ["O", 0.6451, 0.3983, 0.6021], ["Si", 0.1144, 0.5712, 0.9364], ["O", 0.9363, 0.7229, 0.7499], ["O", 0.239, 0.9733, 0.9455], ["O", 0.218, 0.4924, 0.955], ["O", 0.9046, 0.2161, 0.6599], ["O", 0.8619, 0.8546, 0.9831], ["O", 0.7763, 0.1636, 0.7196], ["O", 0.7718, 0.4998, 0.945], ["O", 0.6276, 0.1221, 0.9763], ["O", 0.4242, 0.4902, 0.9184], ["O", 0.861, 0.1187, 0.5317], ["O", 0.5624, 0.7394, 0.8354], ["O", 0.9475, 0.1822, 0.8535], ["O", 0.8406, 0.8308, 0.9031], ["O", 0.8874, 0.4174, 0.4991], ["Ta", 0.0978, 0.7598, 0.5996], ["Si", 0.8142, 0.6933, 0.7363], ["O", 0.1127, 0.0502, 0.5121], ["O", 0.4928, 0.1763, 0.5026], ["O", 0.4162, 0.6453, 0.6761], ["Si", 0.4679, 0.8798, 0.6021], ["Si", 0.6484, 0.0705, 0.9312], ["O", 0.7303, 0.5181, 0.5421], ["O", 0.1671, 0.813, 0.886], ["O", 0.9646, 0.0603, 0.7053], ["O", 0.3001, 0.1696, 0.7046], ["Si", 0.5421, 0.5999, 0.6858], ["O", 0.8934, 0.3654, 0.979], ["Si", 0.7719, 0.0575, 0.5046], ["Si", 0.6853, 0.8869, 0.5495], ["O", 0.9823, 0.3786, 0.8255], ["O", 0.6599, 0.9927, 0.5187], ["O", 0.436, 0.362, 0.6154], ["Ta", 0.1724, 0.9721, 0.8881], ["Si", 0.9239, 0.5504, 0.6274], ["Si", 0.4997, 0.9385, 0.6931], ["O", 0.1518, 0.991, 0.8316], ["O", 0.3857, 0.4149, 0.4747], ["O", 0.4097, 0.1304, 0.9455], ["O", 0.098, 0.1088, 0.6536], ["O", 0.8338, 0.98, 0.4736], ["O", 0.5547, 0.4742, 0.67], ["Si", 0.9599, 0.093, 0.6546], ["O", 0.1138, 0.3148, 0.6968], ["Si", 0.0154, 0.6952, 0.5108], ["Ta", 0.1896, 0.2246, 0.6685], ["O", 0.8258, 0.2772, 0.5816], ["Si", 0.8525, 0.9043, 0.6128], ["O", 0.792, 0.7615, 0.6957], ["O", 0.2787, 0.5177, 0.6153], ["Si", 0.327, 0.4178, 0.9389], ["Ta", 0.5836, 0.661, 0.7861], ["Si", 0.5082, 0.0629, 0.7998], ["Si", 0.8635, 0.0688, 0.7351], ["Si", 0.1849, 0.9363, 0.7885], ["O", 0.7822, 0.3666, 0.6964], ["Si", 0.6449, 0.205, 0.8522], ["O", 0.6305, 0.5661, 0.4746], ["O", 0.8001, 0.934, 0.5684], ["O", 0.9147, 0.4867, 0.5829], ["O", 0.2297, 0.1404, 0.5609], ["O", 0.4119, 0.7645, 0.5901], ["O", 0.0227, 0.6378, 0.6228], ["Si", 0.6043, 0.2289, 0.5176], ["Ta", 0.4185, 0.8064, 0.8236], ["Si", 0.6517, 0.9844, 0.733], ["O", 0.6972, 0.2261, 0.6444], ["Ta", 0.3614, 0.6475, 0.6238], ["O", 0.3699, 0.3751, 0.9831], ["Si", 0.1727, 0.2428, 0.9155], ["O", 0.1519, 0.6829, 0.8216], ["O", 0.49, 0.9444, 0.8192], ["O", 0.2246, 0.7313, 0.6301], ["O", 0.6171, 0.0537, 0.7723], ["O", 0.1325, 0.226, 0.9613], ["Si", 0.7786, 0.8573, 0.9446], ["O", 0.5858, 0.5177, 0.8069], ["O", 0.7808, 0.9625, 0.7358], ["O", 0.0976, 0.691, 0.5492], ["O", 0.864, 0.9921, 0.6481], ["O", 0.6297, 0.2113, 0.565], ["O", 0.8462, 0.9949, 0.8498], ["O", 0.9982, 0.507, 0.9325], ["O", 0.5015, 0.5031, 0.5318], ["O", 0.3811, 0.9724, 0.7097], ["O", 0.4842, 0.8811, 0.6501], ["O", 0.5805, 0.5907, 0.9732], ["O", 0.7994, 0.5679, 0.721], ["Si", 0.668, 0.4562, 0.8379], ["O", 0.1901, 0.1287, 0.893], ["O", 0.6672, 0.7939, 0.95], ["O", 0.3402, 0.7107, 0.8606], ["Si", 0.862, 0.5031, 0.5382], ["O", 0.5862, 0.3546, 0.9484], ["O", 0.4393, 0.7216, 0.7768], ["Si", 0.7888, 0.2421, 0.6806], ["O", 0.1762, 0.2609, 0.4965], ["O", 0.9778, 0.8133, 0.4985], ["Si", 0.1314, 0.1771, 0.5289], ["O", 0.6335, 0.3568, 0.5045], ["O", 0.0156, 0.9613, 0.8978], ["O", 0.6952, 0.7753, 0.5249], ["O", 0.9521, 0.8118, 0.8401], ["O", 0.9276, 0.431, 0.7522], ["Si", 0.9121, 0.4651, 0.7996], ["O", 0.6271, 0.3352, 0.85], ["O", 0.0257, 0.2384, 0.5481], ["O", 0.419, 0.8823, 0.9731], ["O", 0.7494, 0.176, 0.825], ["O", 0.6511, 0.5242, 0.8798], ["Si", 0.3129, 0.3942, 0.6004], ["O", 0.7269, 0.7141, 0.7727]]}, "structure_after_r2scan": {"lattice_angstrom": [[12.219, 0.0, 0.0], [0.0, 12.219, 0.0], [0.0, 0.0, 33.139]], "sites_fractional": [["In", 0.9993, 0.9499, 0.4745], ["In", 0.2815, 0.2669, 0.4559], ["In", 0.9877, 0.4835, 0.4527], ["In", 0.2435, 0.6785, 0.4664], ["In", 0.4792, 0.008, 0.4714], ["In", 0.7951, 0.282, 0.4589], ["In", 0.502, 0.485, 0.4366], ["In", 0.7187, 0.7185, 0.4681], ["As", 0.1324, 0.3744, 0.4118], ["As", 0.3738, 0.1164, 0.4131], ["As", 0.1363, 0.8546, 0.4224], ["As", 0.3773, 0.6321, 0.4074], ["As", 0.6411, 0.3528, 0.4061], ["As", 0.9078, 0.1286, 0.4189], ["As", 0.6178, 0.8792, 0.4237], ["As", 0.8596, 0.6256, 0.4157], ["In", 0.0033, 0.2524, 0.3668], ["In", 0.2401, 0.9902, 0.3707], ["In", 0.001, 0.7508, 0.3716], ["In", 0.2483, 0.5019, 0.3659], ["In", 0.4937, 0.2384, 0.366], ["In", 0.7572, 0.0095, 0.3754], ["In", 0.5113, 0.7665, 0.3683], ["In", 0.7498, 0.5007, 0.366], ["As", 0.125, 0.125, 0.3226], ["As", 0.375, 0.375, 0.3226], ["As", 0.125, 0.625, 0.3226], ["As", 0.375, 0.875, 0.3226], ["As", 0.625, 0.125, 0.3226], ["As", 0.875, 0.375, 0.3226], ["As", 0.625, 0.625, 0.3226], ["As", 0.875, 0.875, 0.3226], ["In", 0.0, 0.0, 0.2765], ["In", 0.25, 0.25, 0.2765], ["In", 0.0, 0.5, 0.2765], ["In", 0.25, 0.75, 0.2765], ["In", 0.5, 0.0, 0.2765], ["In", 0.75, 0.25, 0.2765], ["In", 0.5, 0.5, 0.2765], ["In", 0.75, 0.75, 0.2765], ["As", 0.125, 0.375, 0.2304], ["As", 0.375, 0.125, 0.2304], ["As", 0.125, 0.875, 0.2304], ["As", 0.375, 0.625, 0.2304], ["As", 0.625, 0.375, 0.2304], ["As", 0.875, 0.125, 0.2304], ["As", 0.625, 0.875, 0.2304], ["As", 0.875, 0.625, 0.2304], ["In", 0.0, 0.25, 0.1844], ["In", 0.25, 0.0, 0.1844], ["In", 0.0, 0.75, 0.1844], ["In", 0.25, 0.5, 0.1844], ["In", 0.5, 0.25, 0.1844], ["In", 0.75, 0.0, 0.1844], ["In", 0.5, 0.75, 0.1844], ["In", 0.75, 0.5, 0.1844], ["As", 0.125, 0.125, 0.1383], ["As", 0.375, 0.375, 0.1383], ["As", 0.125, 0.625, 0.1383], ["As", 0.375, 0.875, 0.1383], ["As", 0.625, 0.125, 0.1383], ["As", 0.875, 0.375, 0.1383], ["As", 0.625, 0.625, 0.1383], ["As", 0.875, 0.875, 0.1383], ["In", 0.0024, 0.9988, 0.0923], ["In", 0.2565, 0.2414, 0.0928], ["In", 0.9955, 0.5048, 0.0939], ["In", 0.2552, 0.7441, 0.092], ["In", 0.4961, 0.003, 0.0918], ["In", 0.7486, 0.2515, 0.0922], ["In", 0.5034, 0.4994, 0.0909], ["In", 0.7492, 0.7501, 0.0922], ["As", 0.1236, 0.3741, 0.053], ["As", 0.3747, 0.1219, 0.0425], ["As", 0.1184, 0.8628, 0.0469], ["As", 0.3945, 0.6416, 0.0434], ["As", 0.6078, 0.3531, 0.0454], ["As", 0.8875, 0.1341, 0.0457], ["As", 0.6217, 0.8741, 0.0478], ["As", 0.8673, 0.618, 0.0458], ["In", 0.0126, 0.262, 0.0001], ["In", 0.2641, 0.9651, 0.0042], ["In", 0.9846, 0.7498, 0.0004], ["In", 0.2708, 0.4871, 0.0172], ["In", 0.4884, 0.2353, 0.9842], ["In", 0.7452, 0.0136, 0.0092], ["In", 0.5334, 0.7569, 0.9873], ["In", 0.7505, 0.4691, 0.0073], ["Ta", 0.2609, 0.9744, 0.5494], ["O", 0.9395, 0.5786, 0.8054], ["Si", 0.3689, 0.4691, 0.5184], ["Si", 0.3165, 0.0601, 0.733], ["O", 0.8669, 0.3559, 0.8953], ["Si", 0.8787, 0.4316, 0.9352], ["O", 0.5217, 0.1381, 0.8337], ["O", 0.8954, 0.0846, 0.7808], ["O", 0.1744, 0.8608, 0.5676], ["O", 0.0699, 0.3059, 0.8927], ["O", 0.7961, 0.5865, 0.6336], ["Si", 0.1979, 0.6947, 0.8622], ["Si", 0.6216, 0.4727, 0.5157], ["Ta", 0.5746, 0.4881, 0.9282], ["O", 0.6569, 0.1577, 0.8965], ["O", 0.7775, 0.4397, 0.815], ["O", 0.9718, 0.8418, 0.6036], ["O", 0.0755, 0.8476, 0.7723], ["O", 0.5644, 0.5953, 0.7286], ["O", 0.3952, 0.0994, 0.7698], ["O", 0.2019, 0.0164, 0.7513], ["O", 0.083, 0.6147, 0.4765], ["Si", 0.7364, 0.6952, 0.6506], ["O", 0.9382, 0.0786, 0.601], ["Si", 0.9078, 0.8955, 0.8713], ["O", 0.5656, 0.8579, 0.7276], ["Si", 0.9614, 0.3025, 0.8657], ["O", 0.3084, 0.3884, 0.5504], ["O", 0.5753, 0.8767, 0.5802], ["O", 0.3767, 0.9609, 0.5871], ["O", 0.3322, 0.9476, 0.877], ["Si", 0.8627, 0.4432, 0.7086], ["O", 0.5861, 0.0201, 0.6903], ["O", 0.4754, 0.5453, 0.604], ["O", 0.9033, 0.6011, 0.5188], ["O", 0.0969, 0.6652, 0.9667], ["O", 0.2736, 0.3129, 0.9101], ["O", 0.2799, 0.8522, 0.7944], ["O", 0.3122, 0.5861, 0.5122], ["O", 0.1563, 0.5955, 0.8911], ["O", 0.5494, 0.9774, 0.9141], ["O", 0.6083, 0.6668, 0.6546], ["Ta", 0.0042, 0.7234, 0.7966], ["O", 0.2163, 0.2921, 0.6185], ["O", 0.6952, 0.1524, 0.4864], ["Ta", 0.3957, 0.9827, 0.9269], ["Si", 0.6901, 0.2596, 0.5982], ["Si", 0.5221, 0.4298, 0.6217], ["O", 0.7512, 0.9907, 0.9412], ["Si", 0.9074, 0.1682, 0.5687], ["O", 0.9392, 0.4643, 0.6684], ["O", 0.3416, 0.9452, 0.503], ["O", 0.7622, 0.79, 0.6188], ["Si", 0.8516, 0.1039, 0.826], ["O", 0.63, 0.3785, 0.6], ["Si", 0.1079, 0.5677, 0.9349], ["O", 0.9298, 0.7143, 0.7457], ["O", 0.2299, 0.9658, 0.9432], ["O", 0.2125, 0.4889, 0.9527], ["O", 0.8935, 0.1983, 0.6588], ["O", 0.8573, 0.8543, 0.9821], ["O", 0.7657, 0.1492, 0.7187], ["O", 0.7644, 0.4977, 0.9447], ["O", 0.621, 0.1148, 0.9751], ["O", 0.4187, 0.4798, 0.9156], ["O", 0.8554, 0.1082, 0.5289], ["O", 0.5543, 0.7325, 0.8311], ["O", 0.9326, 0.1784, 0.8532], ["O", 0.8356, 0.8228, 0.9022], ["O", 0.8848, 0.4008, 0.4999], ["Ta", 0.0907, 0.7448, 0.5994], ["Si", 0.8074, 0.6799, 0.7336], ["O", 0.1049, 0.0331, 0.5141], ["O", 0.4854, 0.1626, 0.5006], ["O", 0.4071, 0.6278, 0.6747], ["Si", 0.4586, 0.8628, 0.6014], ["Si", 0.64, 0.0637, 0.9298], ["O", 0.7269, 0.4988, 0.543], ["O", 0.1591, 0.8074, 0.8825], ["O", 0.9547, 0.0469, 0.7055], ["O", 0.2904, 0.155, 0.7004], ["Si", 0.5347, 0.5863, 0.6827], ["O", 0.8881, 0.3627, 0.9779], ["Si", 0.7647, 0.0414, 0.5039], ["Si", 0.6775, 0.8733, 0.55], ["O", 0.9777, 0.3749, 0.826], ["O", 0.6521, 0.977, 0.5182], ["O", 0.4208, 0.345, 0.6166], ["Ta", 0.1646, 0.9666, 0.885], ["Si", 0.9165, 0.5344, 0.6275], ["Si", 0.4931, 0.9226, 0.692], ["O", 0.1443, 0.9852, 0.8284], ["O", 0.3789, 0.403, 0.4746], ["O", 0.401, 0.1253, 0.9442], ["O", 0.0845, 0.0896, 0.6509], ["O", 0.8277, 0.9616, 0.4739], ["O", 0.5479, 0.4594, 0.6684], ["Si", 0.9471, 0.0739, 0.6544], ["O", 0.0987, 0.2933, 0.6954], ["Si", 0.0113, 0.6781, 0.5119], ["Ta", 0.1751, 0.2069, 0.6659], ["O", 0.8158, 0.2618, 0.5809], ["Si", 0.8484, 0.8898, 0.6113], ["O", 0.7781, 0.7446, 0.6928], ["O", 0.2653, 0.5032, 0.614], ["Si", 0.3198, 0.4115, 0.9366], ["Ta", 0.5782, 0.6513, 0.7826], ["Si", 0.4958, 0.0539, 0.7971], ["Si", 0.8538, 0.0567, 0.7353], ["Si", 0.1741, 0.927, 0.7856], ["O", 0.7747, 0.352, 0.6949], ["Si", 0.6311, 0.1964, 0.8503], ["O", 0.6288, 0.5516, 0.4757], ["O", 0.7901, 0.9265, 0.5685], ["O", 0.913, 0.4713, 0.583], ["O", 0.2267, 0.1239, 0.5606], ["O", 0.404, 0.7473, 0.5887], ["O", 0.0083, 0.6293, 0.624], ["Si", 0.598, 0.212, 0.516], ["Ta", 0.408, 0.7937, 0.8189], ["Si", 0.6435, 0.9711, 0.7322], ["O", 0.6866, 0.2105, 0.6434], ["Ta", 0.3508, 0.6317, 0.6226], ["O", 0.362, 0.3704, 0.9812], ["Si", 0.1644, 0.2352, 0.9148], ["O", 0.1385, 0.6734, 0.8189], ["O", 0.475, 0.9343, 0.815], ["O", 0.216, 0.7178, 0.6308], ["O", 0.6049, 0.0449, 0.7698], ["O", 0.1308, 0.2153, 0.9614], ["Si", 0.774, 0.8536, 0.9434], ["O", 0.5796, 0.5097, 0.8045], ["O", 0.7725, 0.9491, 0.7369], ["O", 0.091, 0.6665, 0.5508], ["O", 0.8554, 0.9685, 0.6497], ["O", 0.6224, 0.1913, 0.5634], ["O", 0.835, 0.9882, 0.8492], ["O", 0.9906, 0.5049, 0.9318], ["O", 0.4981, 0.4829, 0.5315], ["O", 0.3759, 0.9602, 0.7089], ["O", 0.4731, 0.8636, 0.6496], ["O", 0.5663, 0.5892, 0.9699], ["O", 0.7958, 0.5526, 0.7206], ["Si", 0.6588, 0.4459, 0.836], ["O", 0.1805, 0.1231, 0.8909], ["O", 0.6634, 0.7902, 0.9502], ["O", 0.3298, 0.7008, 0.8567], ["Si", 0.8585, 0.4866, 0.5386], ["O", 0.5816, 0.3507, 0.9488], ["O", 0.4302, 0.7072, 0.7731], ["Si", 0.7785, 0.2271, 0.6794], ["O", 0.1632, 0.2428, 0.4963], ["O", 0.9751, 0.7977, 0.5011], ["Si", 0.1251, 0.1605, 0.5305], ["O", 0.6316, 0.3397, 0.5039], ["O", 0.0078, 0.9541, 0.895], ["O", 0.6897, 0.761, 0.5259], ["O", 0.9407, 0.8042, 0.8375], ["O", 0.9197, 0.4125, 0.7516], ["Si", 0.9029, 0.4537, 0.7982], ["O", 0.6123, 0.3264, 0.8477], ["O", 0.0209, 0.2201, 0.5517], ["O", 0.4104, 0.8801, 0.9725], ["O", 0.7361, 0.1668, 0.8234], ["O", 0.6453, 0.5149, 0.8778], ["Si", 0.2997, 0.3793, 0.5998], ["O", 0.723, 0.7025, 0.7708]]}, "definitions": "The barrier for holes is the channel's valence edge less the insulator's, and that for electrons is the insulator's conduction edge less the channel's. By our own rule, the glass's valence edge passes over one filled level for every 20 anions, which in oxides usually puts it 0.2 to 0.7 eV under the highest, and with nitrogen can put it further. Its conduction edge passes over up to as many empty levels that are spread over fewer than ten atoms.", "run_times": ["r²SCAN and HSE06 on the channel's crystal in our DFT code (8 atoms): 52 s on 16 vCPUs (AMD EPYC).", "melt, quench and vibrations of the glass with PET-MAD, 6 runs (124 atoms): 1,035 to 2,204 s each on 4 vCPUs (AMD EPYC, Intel Xeon).", "r²SCAN relaxation of the glass in our DFT code, 6 runs (124 atoms): 179 to 843 s each on 16 vCPUs (AMD EPYC).", "levels of the glass in our DFT code, once with HSE06 and twice with dielectric-dependent PBE0, 6 runs (124 atoms): 319 to 1,192 s each on 16 vCPUs (AMD EPYC, Intel Xeon).", "melt and quench of the insulator on the channel with PET-MAD, 10 runs (255 atoms): 1,071 to 1,576 s each on 16 vCPUs (AMD EPYC).", "r²SCAN relaxation of the stack in our DFT code, 10 runs (255 atoms): 406 to 662 s each on 16 vCPUs (AMD EPYC, Intel Xeon)."]}